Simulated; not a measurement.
{"formula": "NiRhPtGa", "space_group": "I-4m2", "property": "magnetic moments under pressure", "method": {"name": "r²SCAN, from cells of slightly less and more volume with the shape and atoms relaxed, at 0 K", "program": "dft", "known_error": "In our tests of r²SCAN on three strongly magnetic metals, the net moment's fall with pressure was within 12% of the measured one in two of them, but three times too small in YFe₂, and in 29 crystals whose d ln m/d ln V was 1 or more, another meta-GGA found no magnetic order in half, and typically differed by a factor of two in the rest."}, "notes": ["The values leave out spin–orbit coupling.", "The remaining notes are on the crystal's structure and ground state.", "r²SCAN can give a metal moments that are too large, or that the real one lacks, and can choose the wrong order."], "caution": "Some of these results are doubtful; see the notes after them.", "values": {"log_moment_slope_with_log_volume": 1.28, "hydrostatic_bulk_modulus_GPa": 219}, "structure": {"cell": {"a": 3.966, "c": 6.809}, "sites": [["Ni", "2a", 0, 0, 0], ["Rh", "2c", 0, 0.5, 0.25], ["Pt", "2d", 0, 0.5, 0.75], ["Ga", "2b", 0, 0, 0.5]], "relaxed_in": "r²SCAN", "starting_structure": "a calculated one from the Alexandria database"}, "ground_state": {"method": "r²SCAN", "program": "dft", "energy_above_hull_meV_per_atom": 14, "magnetic_order": "ferromagnetic"}, "notes_on_the_results": {"notes": ["With 2% less and more volume (steps of 0.02 in ln V), and the shape and atoms relaxed, in the same magnetic order, the pressure changes by +4.59 and −4.16 GPa, which is a bulk modulus of 219 GPa. Each 1% of volume changes a by 0.30% and c by 0.40%.", "The integral of the spin density's size, which is 0.43 μB per atom, changes by −2.63% when squeezed and by +2.48% when stretched, so d ln m/d ln V is 1.28. The net moment changes by −0.039 and +0.036 μB per formula unit.", "Its elastic constants didn't settle whether the structure is mechanically stable, and these results are for it with its symmetry kept.", "The remaining notes are on the crystal's structure and ground state.", "The crystal's relaxation began in space group F-43m with 4 atoms in the primitive cell, and didn't keep that symmetry."]}, "run_times": {"this_property": ["r²SCAN relaxation in a fixed cell, 7 runs (16 atoms, 400 k-points, spin-polarised, 1 step): 21 to 25 s each on 16 vCPUs (AMD EPYC), summing to 2.6 min."]}}